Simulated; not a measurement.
{"property": "core-level binding energies and their shifts (XPS)", "surface": "α-cristobalite SiO₂(101) with 4.9 single silanols per nm²", "species": "What this step leaves on the surface.", "step": "Co-reactant's ligand exchange, on α-cristobalite SiO₂(101) with 4.9 single silanols per nm²: first HfCp(NMe₂)₃ binds at O–H and loses NMe₂ as HNMe₂; and in this step H₂O replaces the grafted group's NMe₂ with OH, releasing HNMe₂", "equation": "O–Hf(C₅H₅)(NMe₂)₂* + H₂O → O–Hf(C₅H₅)(NMe₂)(OH)* + HNMe₂", "notation": "A star marks what is bound to the surface. The atoms before a grafted atom count the surface's hydrogens that its ligands have taken, and it may be bonded to more. Cp is cyclopentadienyl and NMe₂ is dimethylamido.", "molecules": ["HfCp(NMe₂)₃, (cyclopentadienyl)tris(dimethylamido)hafnium", "H₂O, water", "HNMe₂, dimethylamine"], "structure_from": "r²SCAN+rVV10 in our DFT code relaxed it, after a search with a learned potential. In that functional the step's energy is -0.64 eV, where a negative one is downhill. That doesn't show that the step occurs, and the product may have lower forms.", "series": ["Core levels after a step on several surfaces: first HfCp(NMe₂)₃ binds at X–H and loses NMe₂ as HNMe₂; and in this step H₂O replaces the grafted group's NMe₂ with OH, releasing HNMe₂, changing the surface", "Core levels after a step on α-cristobalite SiO₂(101) with 4.9 single silanols per nm²: first M(C₅H₅)(NMe₂)₃ binds at O–H and loses NMe₂ as HNMe₂; and in this step H₂O replaces the grafted group's NMe₂ with OH, releasing HNMe₂, changing the central atom M", "Core levels after a step on α-cristobalite SiO₂(101) with 4.9 single silanols per nm²: first a precursor of Hf binds at O–H and loses NMe₂ as HNMe₂; and in this step H₂O replaces the grafted group's NMe₂ with OH, releasing HNMe₂, changing the rest of the precursor", "Core levels after a step on α-cristobalite SiO₂(101) with 4.9 single silanols per nm²: first HfCp(NMe₂)₃ binds at O–H and loses NMe₂ as HNMe₂; and in this step H₂O replaces the grafted group's L with OH, releasing HL, changing which ligand L reacts", "Core levels after a step on α-cristobalite SiO₂(101) with 4.9 single silanols per nm²: first HfCp(NMe₂)₃ binds at O–H and loses NMe₂ as HNMe₂; and in this step HY replaces the grafted group's NMe₂ with Y, releasing HNMe₂, changing the molecule HY", "Core levels after a step on α-cristobalite SiO₂(101) with 4.9 single silanols per nm²: H₂O replaces one NMe₂ of grafted HfCp(NMe₂)₃ after another, changing the number of ligands already replaced"], "slab": "The slab was cut from the bulk crystal, with two sheets of tetrahedra. Its lowest layers are held at the bulk's places, and their cut bonds are capped with H. Its top was annealed with the learned potential PET-MAD-S 1.6, and r²SCAN+rVV10 then chose among several forms. Here its cell has 65 O, 32 Si, 27 H, Hf, 7 C and N in all, on 1.63 nm², which makes 0.61 of the added species per nm².", "definition": "A binding energy is the energy that takes one electron out of that atom's core shell, with the other electrons relaxed and the nuclei held, as in the main line of an X-ray photoelectron spectrum (XPS). It counts from the clean face's vacuum level, with the substrate's own lines held where they are on the clean face, as spectra are aligned in practice. A measured spectrum counts from the sample's Fermi level, and so lies several eV lower, so it's the distances between the lines here, the substrate's included, that compare with one. A shift is this line less the other, so that a positive one is a higher binding energy. Its initial-state part is the change in the depth of the shell's Kohn–Sham level without a hole, and its final-state part is the rest, which is negative where the hole is better screened. Satellites, multiplets and vibrations are left out.", "method": "Plane-wave PAW DFT in VASP 6.6.1, in r²SCAN, HSE06 and PBEsol, all on that one structure, with a cutoff of 450 eV, real-space projectors, Gaussian smearing of 0.05 eV, the Γ point, and the Coulomb kernel cut off across the vacuum. The PAW files are O, Si_GW, H, Hf_sv_GW, C and N_GW. Each energy is the difference of two self-consistent total energies, with and without the hole (ΔSCF). The hole is spherical and has no spin, and the rest of the core is frozen. The runs have no spin. The electron leaves the slab. Our own classical correction turns the thin slab, with a hole in every cell, into a thick solid with one hole. It treats the hole as a charge in a layered dielectric (after Komsa and Pasquarello, Phys. Rev. Lett. 110, 095505, 2013), whose permittivity is the slab's own answer to a field in r²SCAN. With a hole the bands' fillings are held, with few or no empty bands, so VASP's warnings of too few bands and of their order are expected. The energy is minimised until a step gains under 3 meV, or for at most 16 steps (twice, if those still gain over 30), in PBEsol from the ground state's orbitals, and then in each other functional from the last one's. That aims at the state which grows out of the ground state, though where the hole pulls an empty level down, electrons can drift into it. Charges are Bader's, from critic2, and count the hole's own. They're only a rough guide to a shift, since a hole makes its atom's basin swell, and the border between two atoms of one element moves easily. So a species' gain of Bader electrons overstates what the hole draws from the slab, most of all where its atom is bonded to the surface. A bond here is a distance within about 0.4 Å of the sum of two covalent radii.", "scale": "The calculation gives only differences, so each functional is made to match one measured line of each element, which no shift depends on: Hf 4f7/2 at 14.2 eV from the Fermi level in hafnium (as given by the X-Ray Data Booklet), with HSE06 made to match r²SCAN on HfCl4 gas instead; O 1s at 539.9 eV in H2O gas (as given by Ozaki et al., 2016); N 1s at 405.52 eV in NH3 gas (as given by Jana and Herbert, 2023); C 1s at 290.84 eV in CH4 gas (as given by Wang and Chong, 2025); Si 2p3/2 at 107.1 eV in SiH4 gas (our estimate from the 107.3 eV that Ozaki et al., 2016 give for Si 2p, which we take for the doublet's centre). ", "known_errors": "Our lab check was on OH, water and small molecules on oxides, half of them on TiO₂. r²SCAN missed 14 measured shifts between two lines of one element in one sample by 0.30 eV on average, or 11% of their mean size (HSE06 by 0.31 eV and PBEsol by 0.29 eV), and by 1.1 at most, and had the right sign in 14 of the 14 of 0.2 eV or more. It missed 4 distances between lines of unlike elements by 0.34 eV on average, or 0.16% (HSE06 by 0.26 eV and PBEsol by 0.53 eV), and by 0.5 at most. That met our own marks. It had no case like this one, with such a species on this sort of substrate, so these values' errors may be larger. A transition metal's own line in a compound is less sure: r²SCAN missed 6 measured shifts of Ti, Cr, Fe and Co between gases by 0.45 eV on average, or 18% (HSE06 by 0.30 eV). The scale of Hf is set in a metallic crystal, and carries over to other materials less well. On such scales r²SCAN's binding energies of gases were off from measurements by -0.1 to +0.1 eV for Sn, -1.2 to -0.3 eV for Ti, -1.1 to -0.3 eV for Cr, +0.3 to +0.4 eV for Fe and +0.2 to +0.9 eV for Co (at most 0.3%), and no other element was tested. A distance between such a line and another element's has that error too, and shifts between like compounds should be surer. On the molecules by which we chose the PAW files, r²SCAN's shifts differed on average from those of all-electron PySCF, whose whole core relaxes, by 0.04 eV for Hf (2%; 3 molecules; 0.25 eV in the final-state part alone), 0.03 eV for O (2%; 8 molecules; 0.05 eV in the final-state part alone), 0.04 eV for N (1%; 8 molecules; 0.02 eV in the final-state part alone), 0.05 eV for C (1%; 10 molecules; 0.03 eV in the final-state part alone) and 0.18 eV for Si (7%; 6 molecules; 0.11 eV in the final-state part alone). In tests on a few insulators and semiconductors, a line moved by 0.03 eV on average and 0.16 at most with the holes twice as far apart, at the same coverage (21 holes, in PBEsol); by 0.03 eV on average and 0.10 at most with a thicker slab (9 holes, in PBEsol); by 0.01 eV on average and 0.08 at most with a finer k-mesh (15 holes, in PBEsol); by 0.03 eV on average and 0.13 at most with a cutoff of 600 eV and exact projectors (9 holes, in r²SCAN). Between our thin slabs of one compound, the distance of the substrate's own lines from each other varies by up to about 0.4 eV (0.7 in SrTiO₃). No shift of a surface species from a free molecule was checked against measurements, and such a one also has the error of the face's vacuum level. The lines are for this coverage, and include the field of the species in the other cells. In three PBEsol tests outside metals, a quarter of the coverage moved a line by 0.14 to 0.37 eV, or 14 to 27% of the species' change to the vacuum level. A line also depends on its structure: bonds 0.02 Å shorter moved one molecule's Hf 4f by 0.22 eV.", "substrate": {"about": "Its own lines are of a hole on one atom near the clean slab's middle, which is only 4 Å under its outermost atoms, moved by their initial-state shifts to the mean of that element's atoms there.", "binding_energy_eV": {"Si 2p3/2": {"r²SCAN": 108.64, "HSE06": 108.69, "PBEsol": 108.4}, "O 1s": {"r²SCAN": 537.97, "HSE06": 537.95, "PBEsol": 537.94}}, "electronic_permittivity_in_the_slab's_middle_in_r²SCAN": 2.2, "change_of_the_vacuum_level_from_the_clean_face's_in_r²SCAN_eV": -0.55}, "lines": [{"line": "Hf 4f7/2", "atom": "Hf1", "which_is": "Hf in C7H12HfNO, bonded to O, N and 5 C, and to O of the surface", "atoms_like_it_with_itself": 1, "bond_lengths_ang": {"O": [1.95], "N": [2.04], "C": [2.49, 2.5, 2.51, 2.51, 2.53], "surface O": [1.98]}, "height_over_the_clean_face's_outermost_heavy_atom_ang": 1.4, "binding_energy_eV": {"r²SCAN": 21.77, "HSE06": 21.71, "PBEsol": 21.46}, "shifts": [{"from": "free HfCp(NMe2)3's Hf bonded to 3 N and 5 C", "eV": {"r²SCAN": 1.32, "HSE06": 1.32, "PBEsol": 1.29}, "initial-state_part_in_r²SCAN_eV": 1.56, "final-state_part_in_r²SCAN_eV": -0.24}], "in_r²SCAN": {"bader_charge_without_and_with_the_hole_e": [2.41, 2.44], "species'_gain_of_bader_electrons_with_the_hole": 0.2, "correction_for_the_hole's_images_already_included_eV": 2.24}}, {"line": "O 1s", "atom": "O2", "which_is": "O in C7H12HfNO, bonded to H and Hf", "atoms_like_it_with_itself": 1, "bond_lengths_ang": {"H": [0.97], "Hf": [1.95]}, "hydrogen_bonds": ["accepted from O, 1.70 Å from the H", "donated to O, 2.03 Å from the H"], "height_over_the_clean_face's_outermost_heavy_atom_ang": 1.2, "binding_energy_eV": {"r²SCAN": 537.29, "HSE06": 537.25, "PBEsol": 537.33}, "shifts": [{"from": "the substrate's own line", "eV": {"r²SCAN": -0.68, "HSE06": -0.7, "PBEsol": -0.61}, "initial-state_part_in_r²SCAN_eV": -0.32, "final-state_part_in_r²SCAN_eV": -0.36}, {"from": "free H2O's O bonded to 2 H", "eV": {"r²SCAN": -2.61, "HSE06": -2.65, "PBEsol": -2.57}, "initial-state_part_in_r²SCAN_eV": 0.27, "final-state_part_in_r²SCAN_eV": -2.88}], "in_r²SCAN": {"bader_charge_without_and_with_the_hole_e": [-1.3, -0.78], "species'_gain_of_bader_electrons_with_the_hole": 0.14, "correction_for_the_hole's_images_already_included_eV": 2.19}}, {"line": "N 1s", "atom": "N3", "which_is": "N in C7H12HfNO, bonded to 2 C and Hf", "atoms_like_it_with_itself": 1, "bond_lengths_ang": {"C": [1.45, 1.46], "Hf": [2.04]}, "height_over_the_clean_face's_outermost_heavy_atom_ang": 2.4, "binding_energy_eV": {"r²SCAN": 403.48, "HSE06": 403.51, "PBEsol": 403.65}, "shifts": [{"from": "free HfCp(NMe2)3's N bonded to 2 C and Hf (the mean of 3 such atoms, at 402.88 eV in r²SCAN, which lie from 402.71 to 402.98)", "eV": {"r²SCAN": 0.6, "HSE06": 0.63, "PBEsol": 0.58}, "initial-state_part_in_r²SCAN_eV": 1.09, "final-state_part_in_r²SCAN_eV": -0.49}], "in_r²SCAN": {"bader_charge_without_and_with_the_hole_e": [-1.3, -1.21], "species'_gain_of_bader_electrons_with_the_hole": 0.11, "correction_for_the_hole's_images_already_included_eV": 2.28}}, {"line": "C 1s", "atom": "C4", "which_is": "C in C7H12HfNO, bonded to H, 2 C and Hf", "atoms_like_it_with_itself": 5, "bond_lengths_ang": {"H": [1.08], "C": [1.42, 1.42], "Hf": [2.49]}, "height_over_the_clean_face's_outermost_heavy_atom_ang": 1.9, "binding_energy_eV": {"r²SCAN": 290.28, "HSE06": 290.39, "PBEsol": 290.31}, "shifts": [{"from": "free HfCp(NMe2)3's C bonded to H, 2 C and Hf", "eV": {"r²SCAN": 0.35, "HSE06": 0.36, "PBEsol": 0.33}, "initial-state_part_in_r²SCAN_eV": 0.83, "final-state_part_in_r²SCAN_eV": -0.48}], "in_r²SCAN": {"bader_charge_without_and_with_the_hole_e": [-0.18, -1.28], "species'_gain_of_bader_electrons_with_the_hole": 0.09, "range_of_the_like_atoms'_initial-state_shifts_from_this_one_eV": [-0.03, 0.08], "correction_for_the_hole's_images_already_included_eV": 2.26}}, {"line": "C 1s", "atom": "C5", "which_is": "C in C7H12HfNO, bonded to 3 H and N", "atoms_like_it_with_itself": 2, "bond_lengths_ang": {"H": [1.09, 1.1, 1.1], "N": [1.46]}, "height_over_the_clean_face's_outermost_heavy_atom_ang": 2.7, "binding_energy_eV": {"r²SCAN": 291.03, "HSE06": 291.05, "PBEsol": 291.0}, "shifts": [{"from": "free HfCp(NMe2)3's C bonded to 3 H and N", "eV": {"r²SCAN": 0.28, "HSE06": 0.28, "PBEsol": 0.27}, "initial-state_part_in_r²SCAN_eV": 0.7, "final-state_part_in_r²SCAN_eV": -0.42}], "in_r²SCAN": {"bader_charge_without_and_with_the_hole_e": [0.35, -0.76], "species'_gain_of_bader_electrons_with_the_hole": 0.08, "range_of_the_like_atoms'_initial-state_shifts_from_this_one_eV": [0.0, 0.14], "correction_for_the_hole's_images_already_included_eV": 2.31}}, {"line": "O 1s", "atom": "O6", "which_is": "surface O bonded to Si, and to Hf of the species", "atoms_like_it_with_itself": 1, "bond_lengths_ang": {"Si": [1.6], "species Hf": [1.98]}, "height_over_the_clean_face's_outermost_heavy_atom_ang": -0.4, "binding_energy_eV": {"r²SCAN": 536.61, "HSE06": 536.59, "PBEsol": 536.64}, "shifts": [{"from": "the substrate's own line", "eV": {"r²SCAN": -1.37, "HSE06": -1.36, "PBEsol": -1.3}, "initial-state_part_in_r²SCAN_eV": -0.65, "final-state_part_in_r²SCAN_eV": -0.72}], "in_r²SCAN": {"bader_charge_without_and_with_the_hole_e": [-1.48, -0.85], "correction_for_the_hole's_images_already_included_eV": 2.11}}], "agreement_of_the_functionals": {"shifts_whose_sign_they_agree_on": 7, "shifts_whose_sign_they_disagree_on": 0, "their_mean_span": "0.05 eV, or 5% of the shifts' mean size"}, "clean_face's_top_atoms'_binding_energies_in_r²SCAN_eV": ["O bonded to H and Si, 0.3 Å deep: 538.52", "O bonded to 2 Si, 1.3 Å deep: 538.13", "O bonded to 2 Si, 1.9 Å deep: 538.04", "O bonded to 2 Si, 2.9 Å deep: 537.98"], "structure": {"about": "In Å, with z along the outward normal. The atoms with lines are numbered, and the rest of the species and the slab's nearest atoms follow.", "cell_ang": [[12.857, 0.0, 0.0], [-2.052, 12.692, 0.0], [0.0, 0.0, 23.0]], "atoms": ["Hf1 0.00 0.00 0.00", "O2 1.80 -0.73 -0.19", "N3 0.16 1.80 0.94", "C4 -2.37 -0.62 0.50", "C5 1.47 2.36 1.26", "O6 -0.35 0.61 -1.85", "C -1.87 -1.64 -0.35", "C -0.87 -2.35 0.36", "C -0.74 -1.76 1.64", "C -1.67 -0.69 1.73", "H -3.14 0.09 0.24", "H -2.20 -1.84 -1.36", "H -0.29 -3.18 -0.03", "H -0.04 -2.05 2.41", "H -1.81 -0.05 2.58", "C -0.90 2.56 1.59", "H 1.64 2.37 2.35", "H 2.27 1.80 0.79", "H 1.55 3.40 0.91", "H -1.88 2.19 1.30", "H -0.84 3.62 1.30", "H -0.82 2.51 2.68", "H 2.22 -1.55 -0.49", "Si -0.37 -0.09 -3.28", "H 2.89 0.35 -0.93", "O 3.49 -2.67 -1.62", "H -0.15 3.20 -1.05", "H 4.38 -2.47 -1.30", "O 3.54 1.01 -1.24", "O 0.26 0.93 -4.37", "O 0.48 -1.47 -3.26", "O -1.87 -0.54 -3.71", "O -0.58 4.01 -1.35", "O -4.31 -0.68 -2.71", "O -0.65 -3.84 -2.73", "O -3.23 -3.97 -3.18", "H -2.80 3.74 -1.43", "Si 1.04 2.34 -4.28", "Si -3.34 0.12 -3.74", "O 2.17 2.35 -3.13", "Si -1.92 -4.84 -2.81", "O -3.18 1.66 -3.30", "O -2.25 -5.54 -1.38", "Si 3.39 -3.27 -3.14"]}, "run_times": ["the ground state of a slab in VASP, in PBEsol and then r²SCAN and then HSE06, with its answer to a field (133 atoms): 2,578 s on 16 vCPUs (AMD EPYC).", "a core hole of a slab in VASP, in PBEsol and then r²SCAN and then HSE06, 6 runs (133 atoms): 782 to 1,378 s each on 16 vCPUs (AMD EPYC, Intel Xeon)."]}